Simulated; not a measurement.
{"formula": "C14H17BF2N4", "space_group": "P-1", "property": "Bader charges", "method": {"name": "r²SCAN+rVV10, with Bader's analysis of the density", "program": "our DFT code", "known_error": "In our tests on over 100 crystals, our DFT code's and VASP's mean charges of an element differed by 0.01 e in the median, and by about 0.3 e at most, in perchlorates, where our DFT code's match a calculation with all the electrons."}, "notes": ["Sites are numbered by element in the order of the structure's list, and are given only where an element's atoms differ by 0.05 e or more.", "A Bader charge is not an oxidation state: in a salt it's usually smaller, and in an alloy it also counts how the atoms share the space.", "Our own script averages the atoms' charges, and gives any maximum of the density on a bond between two like atoms of a non-metal or metalloid to those atoms."], "caution": "The crystal's structure or ground state is in some doubt; see the notes after the results.", "values": {"mean_charges_e": {"C": 0.2, "H": 0.05, "B": 2.42, "N": -1.11, "F": -0.86}, "charges_of_unlike_sites_e": {"C1": -0.03, "C2": -0.03, "C3": 0.92, "C4": -0.01, "C5": -0.02, "C6": 0.35, "C7": 0.41, "C8": 0.47, "C9": 0.5, "C10": -0.03, "C11": -0.04, "C12": -0.02, "C13": 0.35, "C14": 0.03, "H1": 0.1, "H2": 0.04, "H3": 0.08, "H4": 0.08, "H5": 0.07, "H6": 0.02, "H7": 0.05, "H8": 0.03, "H9": 0.04, "H10": 0.03, "H11": 0.04, "H12": 0.07, "H13": 0.08, "H14": 0.01, "H15": 0.02, "H16": 0.05, "H17": 0.04, "N1": -0.64, "N2": -0.94, "N3": -1.58, "N4": -1.26}, "mean_basin_volumes_Å3": {"C": 9.6, "H": 6.4, "B": 1.2, "N": 12.2, "F": 16.1}}, "structure": {"cell": {"a": 7.135, "b": 7.422, "c": 13.011, "alpha": 96.19, "beta": 99.76, "gamma": 92.84}, "sites": [["C", "2i", 0.1317, 0.2552, 0.4519], ["C", "2i", 0.1789, 0.4249, 0.4219], ["C", "2i", 0.1932, 0.2713, 0.5608], ["C", "2i", 0.2037, 1.0008, 0.8229], ["C", "2i", 0.2083, 0.9312, 0.9168], ["C", "2i", 0.2084, 0.7843, 0.1077], ["C", "2i", 0.2579, 0.1845, 0.8204], ["C", "2i", 0.267, 0.5392, 0.5124], ["C", "2i", 0.2675, 0.0422, 0.0139], ["C", "2i", 0.3181, 0.2959, 0.9159], ["C", "2i", 0.3226, 0.2274, 0.0106], ["C", "2i", 0.3217, 0.8139, 0.4215], ["C", "2i", 0.3177, 0.092, 0.2042], ["C", "2i", 0.3445, 0.731, 0.5243], ["H", "2i", 0.0609, 0.1356, 0.4037], ["H", "2i", 0.0588, 0.7561, 0.0705], ["H", "2i", 0.1532, 0.4632, 0.3433], ["H", "2i", 0.1598, 0.9121, 0.7503], ["H", "2i", 0.1673, 0.7888, 0.9153], ["H", "2i", 0.1713, 0.8178, 0.3875], ["H", "2i", 0.2244, 0.755, 0.1886], ["H", "2i", 0.2184, 0.1997, 0.2071], ["H", "2i", 0.2753, 0.8116, 0.581], ["H", "2i", 0.2952, 0.6931, 0.0672], ["H", "2i", 0.3086, 0.0128, 0.2688], ["H", "2i", 0.3592, 0.4383, 0.9153], ["H", "2i", 0.3692, 0.3169, 0.0827], ["H", "2i", 0.3849, 0.953, 0.4347], ["H", "2i", 0.3912, 0.7361, 0.3646], ["H", "2i", 0.4618, 0.1565, 0.2147], ["H", "2i", 0.4957, 0.7365, 0.5602], ["B", "2i", 0.3228, 0.4651, 0.7158], ["N", "2i", 0.1821, 0.1641, 0.6371], ["N", "2i", 0.2515, 0.2593, 0.7273], ["N", "2i", 0.2754, 0.4432, 0.5957], ["N", "2i", 0.2717, 0.9728, 0.1063], ["F", "2i", 0.2156, 0.5882, 0.7634], ["F", "2i", 0.5148, 0.4974, 0.7574]], "relaxed_in": "r²SCAN+rVV10", "starting_structure": "a measured one from the Crystallography Open Database"}, "ground_state": {"method": "r²SCAN+rVV10", "program": "our DFT code", "energy_above_hull_meV_per_atom": 198, "magnetic_order": "none"}, "notes_on_the_results": {"notes": ["The basins leave out 3% of the cell, where the density is under 0.001 electrons per bohr³.", "The remaining notes are on the crystal's structure and ground state.", "Its volume ends 5% smaller than in the measured structure from which it began. The calculation leaves out thermal and zero-point expansion.", "In our tests on crystals of molecules, so narrow a gap in r²SCAN+rVV10 was typically 25 to 40% narrower than HSE06's, which may itself be too narrow."]}, "run_times": {"this_property": ["Our DFT code, r²SCAN+rVV10 single point with Bader charges (76 atoms, 72 k-points): 47 s on 16 vCPUs (AMD EPYC)."]}}